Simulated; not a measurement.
{"formula": "LiMn2P3O10", "space_group": "P2_1/m", "property": "orbital make-up of the electronic states", "method": {"name": "r²SCAN+U (U = 1.7 eV on Mn), with Löwdin's projections of the states", "program": "our DFT code", "known_error": "In our tests on eleven compounds of Cr to Ni, VASP's U, which acts on other orbitals than our DFT code's, gave the d states 1 to 9 points more of the valence edge, in one made the lowest empty state another band's, and moved the d states' centre up by up to 0.4 eV and the anion's p down by up to 0.6 in the five where those were compared, while another choice of orbitals often changes a share by 10 to 60% of itself."}, "notes": ["Our DFT code projects the states on free atoms' orbitals, made orthogonal by Löwdin's method, and our own script averages over energy, so counts and shares are approximate.", "A shell's centre is the mean energy of the middle 80% of its filled states, over all its element's atoms, and its marks are the means around their 10% and 90% points. Its count includes its share of the bonds, so a formally empty shell has one too.", "What a shell has below the lowest energy that is counted, as in the 2s bands of N, O and F, is left out, so its count can be short.", "Energies are from the valence-band top, and states are counted down to −12 eV. A shell may have gaps between its marks, so its centre is a mean and needn't be a level. Weight in a distant band can pull a mark far out, and the centre too.", "The U lowers the filled states of the shell that it acts on and raises the empty ones, so these figures depend on its size.", "The shares of the highest filled and the lowest empty state are means over any states that are degenerate with them. Those within 0.3 eV can differ, since a flatter band nearby can outweigh that state.", "The remaining notes are on the crystal's structure and ground state.", "In our tests on oxides of divalent Mn or Ni, the gap in r²SCAN with a U was mostly too narrow, by up to 1.8 eV.", "r²SCAN+U can choose the wrong magnetic order, or give one to a crystal that really has none."], "caution": "Some of these results are doubtful; see the notes after them.", "structure": {"cell": {"a": 4.645, "b": 8.702, "c": 9.149, "beta": 97.39}, "sites": [["Li", "2a", 0, 0, 0], ["Mn", "4f", 0.0346, 0.0642, 0.3318], ["P", "2e", 0.3315, 0.25, 0.8247], ["P", "2e", 0.4579, 0.25, 0.1378], ["P", "2e", 0.598, 0.25, 0.5365], ["O", "2e", 0.3002, 0.25, 0.4466], ["O", "2e", 0.5562, 0.25, 0.9721], ["O", "2e", 0.554, 0.25, 0.709], ["O", "2e", 0.7493, 0.25, 0.2345], ["O", "4f", 0.1595, 0.1038, 0.8186], ["O", "4f", 0.231, 0.6039, 0.4829], ["O", "4f", 0.2825, 0.1044, 0.1495]], "relaxed_in": "r²SCAN+U (U = 1.7 eV on Mn)", "starting_structure": "a calculated one from the Materials Project"}, "values": {"filled_shells": {"Mn 3d": {"electrons_per_atom": 5.2, "centre_eV": -1.82, "lower_mark_eV": -4.7, "upper_mark_eV": -0.1}, "P 3p": {"electrons_per_atom": 1.0, "centre_eV": -6.29, "lower_mark_eV": -8.8, "upper_mark_eV": -3.2}, "O 2p": {"electrons_per_atom": 5.0, "centre_eV": -4.08, "lower_mark_eV": -7.4, "upper_mark_eV": -1.7}}, "shares_within_0.3_eV_of_the_valence_band_top_percent": {"Mn 3d": 59, "O 2p": 35, "P 3p": 1, "the rest": 5}, "shares_within_0.3_eV_of_the_conduction_band_bottom_percent": {"Mn 3d": 5, "O 2p": 3, "P 3p": 1, "the rest": 92}, "shares_of_the_highest_filled_state_percent": {"Mn 3d": 56, "O 2p": 39, "P 3p": 1, "the rest": 4}, "shares_of_the_lowest_empty_state_percent": {"Mn 3d": 2, "O 2p": 2, "the rest": 96}}, "ground_state": {"method": "r²SCAN+U", "program": "our DFT code", "energy_above_hull_meV_per_atom": 0, "magnetic_order": "antiferromagnetic"}, "notes_on_the_results": {"notes": ["The rest of the states lies in shells that aren't named, such as most elements' outer s, or in no orbital, as between the atoms. At the conduction-band bottom it is so large that the named shells are a poor description. Most metals' empty p shells aren't projected on, so their neighbours' counts and shares take in part of that weight."]}, "run_times": {"this_property": ["Our DFT code, r²SCAN+U single point with density of states (32 atoms, 54 k-points, 504-point k-mesh for the density of states, spin-polarised): 7.4 min on 16 vCPUs (Intel Xeon)."]}}